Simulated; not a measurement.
{"formula": "Tl2TiF6", "space_group": "P-3m1", "property": "surface energy and band edges", "of": {"face": "(1 0 -1 0)", "termination": "Tl, with F at 0.16 Å beneath it as cut"}, "method": {"name": "r²SCAN on a slab, with HSE06 for the band edges that are marked so", "program": "dft", "known_error": "In our tests on ten faces, ionisation energies were on average 0.4 eV off in HSE06 and 0.8 in r²SCAN, and up to 1.1 and 1.7 too low (MgO), and seven faces' affinities 0.3 and 0.4 eV off on average, and up to 0.9 and 1.2; the surface energy is untested."}, "notes": ["The cut breaks 28.3 Tl–F (2.91 to 3.15 Å) bonds per nm², for the two new faces together.", "The slab is bare and stoichiometric. A learned potential (PET-OMat) chose its cut and starting positions, from which r²SCAN relaxed it, with its middle held. A reconstruction may have been missed.", "The remaining notes are on the crystal's structure and ground state.", "The gap of a halide in r²SCAN is typically 25 to 35% too narrow, by our tests."], "structure": {"cell": {"a": 5.923, "c": 4.777}, "sites": [["Tl", "2d", "1/3", "2/3", 0.311], ["Ti", "1a", 0, 0, 0], ["F", "6i", 0.1515, 0.8485, 0.7797]], "relaxed_in": "r²SCAN", "starting_structure": "a calculated one from the Materials Project", "slab": {"atoms": 36, "thickness_A": 20.5, "surface_cell": {"a": 4.78, "b": 5.92, "gamma": 90.0}}}, "values": {"surface_energy_J_per_m2": 0.17, "ionisation_energy_eV": 7.25, "electron_affinity_eV": 3.13, "ionisation_energy_hse06_eV": 7.63, "electron_affinity_hse06_eV": 2.52, "gap_at_face_eV": 4.12, "tensile_surface_stress_averaged_over_directions_N_per_m": 0.4, "outer_atoms_move_out_from_slab_middle_A": {"Tl": -0.23}}, "ground_state": {"method": "r²SCAN", "program": "dft", "energy_above_hull_meV_per_atom": 0, "magnetic_order": "none"}, "notes_on_the_results": {"notes": ["The values leave out spin–orbit coupling, which takes the crystal's gap from 4.12 to 4.11 eV, and can move both band edges."]}, "run_times": {"this_property": ["The learned potential PET-OMat, first guess at the structure, which DFT may not use (9 atoms): 10 s on 4 vCPUs (AMD EPYC).", "The learned potential PET-OMat, screening and relaxations of candidate slabs, 3 runs (at most 128 atoms): from 46 s (1 face) to 5.5 min (12 faces) on 16 vCPUs (AMD EPYC), summing to 7.1 min.", "r²SCAN relaxation in a fixed cell, 6 runs (cell with vacuum): from 10 s (27 atoms, 9 k-points, 6 steps) to 24 s (45 atoms, 9 k-points, 6 steps) on 16 vCPUs (AMD EPYC), summing to 94 s.", "r²SCAN single point, 10 runs: from 6 s (9 atoms, 96 k-points) to 28 s (27 atoms, 20 k-points, cell with vacuum) on 4 vCPUs (AMD EPYC), summing to 2.5 min.", "r²SCAN single point, 2 runs (cell with vacuum): 13 s (36 atoms, 20 k-points) and 22 s (45 atoms, 16 k-points) on 16 vCPUs (AMD EPYC).", "r²SCAN single point with band energies, 3 runs (cell with vacuum): from 18 s (45 atoms, 16 k-points, bands at 12 k-points) to 38 s (45 atoms, 16 k-points, bands at 26 k-points) on 16 vCPUs (AMD EPYC), summing to 83 s.", "r²SCAN single point with band energies, 2 runs (9 atoms, bands at 1 k-point): 6 s (48 k-points) and 6 s (60 k-points) on 4 vCPUs (AMD EPYC).", "HSE06 single point (9 atoms, 48 k-points): 10 s on 16 vCPUs (Intel Xeon).", "HSE06 single point, 3 runs (27 atoms, 9 k-points, cell with vacuum): 16 to 42 s each on 16 vCPUs (AMD EPYC), summing to 81 s.", "Together these used 3.4 vCPU-hours.", "These runs were for 3 cuts of its faces together."]}}